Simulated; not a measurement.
{"material": "amorphous Hf₀.₅Zr₀.₅O₁.₂₂N₀.₅₂ on GaN", "family": "amorphous insulators on GaN and silicon carbide", "design": {"channel": "GaN", "host": "Hf", "guest": "Zr", "share": 0.5, "nitrogen": 0.3}, "what": "one cell of amorphous Hf₀.₅Zr₀.₅O₁.₂₂N₀.₅₂", "formula": "Hf19Zr19N20O46", "method": "Quenched from the melt with the learned potential PET-MAD, which also gave the vibrations, and relaxed with its cell in r²SCAN (our DFT code). The gap with vibrations is from one snapshot, so its difference from the gap at rest is noisy. A gap is at Γ. It passes over one filled level for every 20 anions, and up to as many empty ones that are spread over fewer than ten atoms. The optical permittivity is from r²SCAN in VASP.", "check_against_measurements": {"summary": "Barriers for holes were compared with 18 photoemission values from three groups, mostly of simple oxides on GaN. A change of insulator within one group's values was 0.63 eV off, against 1.03 eV for predicting no change, but among the metal oxides alone it was hardly better than predicting no change. Barriers for electrons failed the same check (1.6 eV off, no better than no change), and oxynitrides, the interface's own dipole and the other properties are unchecked.", "properties": {"barrier for holes": {"bar": "missed, with an error in a change of 0.63 eV, where 0.5 was allowed and predicting no change gives 1.03", "least_change_taken_as_resolved": "0.65 eV"}}, "failed": {"barrier for electrons": "an error in a change of 1.63 eV, against a bar of 0.50 and 1.60 for predicting no change"}}, "known_limit": "Against 12 measured cases on GaN and SiC, ten of this method's conduction edges were within about 0.8 eV, as often high as low. MgO's was about 3 eV too low, and that of an oxide of Al and Ti 1.5 eV too high. So a change in the barrier for electrons between insulators was no better than predicting none.", "caveats": ["By our own rule, a cell is partly crystallised if its cations' strongest Bragg peak is over half a perfect crystal's. Glassy ones have 0.15 to 0.4 of it, and some lie between.", "The hybrid's gaps of these glasses can miss those of real films by about 2 eV either way. Silica's is 9.9 eV against a measured 8.9 (Afanas'ev and Stesmans, 2000), and MgO's barriers on GaN are 2.3 eV for holes and 0.1 for electrons, against a measured 1.2 and 2.8 (Supardan and colleagues, 2019)."], "quench_ps": 13.8, "partly_crystallised": false, "density_g_cm3": 7.481, "optical_permittivity_zz": 5.37, "gap_ev": {"r2scan": 3.275, "hse06": 4.109, "dielectric_dependent_pbe0": 4.344, "dielectric_dependent_pbe0_with_vibrations": 4.059}, "cations": {"Hf": {"anions_around": 6.053, "median_bond_angstrom": 2.127}, "Zr": {"anions_around": 6.316, "median_bond_angstrom": 2.139}}, "largest_force_left_ev_angstrom": 0.026, "structure_from_learned_potential": {"lattice_angstrom": [[11.055, 0.0, 0.0], [0.0, 11.055, 0.0], [0.0, 0.0, 11.055]], "sites_fractional": [["O", 0.1539, 0.4872, 0.0998], ["Hf", 0.067, 0.6499, 0.0576], ["Hf", 0.2658, 0.2212, 0.4574], ["Hf", 0.7985, 0.7966, 0.8395], ["O", 0.2218, 0.9099, 0.5803], ["O", 0.8451, 0.6684, 0.3983], ["O", 0.4193, 0.4809, 0.2333], ["Hf", 0.951, 0.3537, 0.4988], ["Hf", 0.9324, 0.5622, 0.755], ["Zr", 0.0577, 0.1882, 0.7087], ["O", 0.3892, 0.9088, 0.2352], ["N", 0.0009, 0.2594, 0.0927], ["Hf", 0.8135, 0.0554, 0.588], ["Zr", 0.0341, 0.6529, 0.3712], ["O", 0.4139, 0.1596, 0.3542], ["O", 0.3519, 0.3796, 0.5136], ["O", 0.7724, 0.8352, 0.1461], ["O", 0.7128, 0.6842, 0.9487], ["Zr", 0.6104, 0.007, 0.7957], ["O", 0.374, 0.124, 0.5783], ["Zr", 0.2396, 0.4708, 0.2654], ["Hf", 0.6464, 0.5366, 0.8794], ["O", 0.0838, 0.2974, 0.8549], ["O", 0.7082, 0.9288, 0.9341], ["N", 0.6895, 0.1851, 0.8897], ["Zr", 0.046, 0.1509, 0.2453], ["O", 0.8031, 0.4456, 0.5386], ["Zr", 0.7918, 0.6637, 0.214], ["O", 0.0473, 0.9617, 0.2494], ["Hf", 0.7434, 0.1521, 0.28], ["N", 0.4413, 0.8012, 0.4794], ["O", 0.177, 0.8163, 0.3637], ["Zr", 0.5424, 0.1869, 0.5028], ["N", 0.5882, 0.3417, 0.5913], ["O", 0.6446, 0.124, 0.6554], ["N", 0.9801, 0.0366, 0.9491], ["N", 0.018, 0.511, 0.6076], ["Hf", 0.8954, 0.3934, 0.195], ["O", 0.1409, 0.0961, 0.4091], ["O", 0.7584, 0.6691, 0.6937], ["N", 0.1235, 0.2898, 0.5685], ["Zr", 0.6597, 0.4605, 0.4482], ["Zr", 0.5648, 0.7494, 0.6111], ["O", 0.1966, 0.2991, 0.2995], ["O", 0.3102, 0.6248, 0.647], ["N", 0.2265, 0.0749, 0.132], ["Hf", 0.9367, 0.9043, 0.1083], ["O", 0.9579, 0.7634, 0.7399], ["O", 0.9979, 0.4679, 0.3331], ["Hf", 0.8543, 0.164, 0.0096], ["O", 0.538, 0.3779, 0.8221], ["N", 0.7516, 0.912, 0.6909], ["Zr", 0.0721, 0.9411, 0.4714], ["N", 0.9017, 0.2413, 0.3447], ["O", 0.6924, 0.0876, 0.4447], ["N", 0.4653, 0.7807, 0.9909], ["O", 0.2987, 0.2819, 0.9676], ["N", 0.8788, 0.2286, 0.6448], ["N", 0.4802, 0.8701, 0.7356], ["Hf", 0.551, 0.8527, 0.3424], ["N", 0.7253, 0.4906, 0.2658], ["N", 0.852, 0.0652, 0.1628], ["O", 0.6117, 0.2948, 0.3527], ["O", 0.6016, 0.0036, 0.2382], ["O", 0.0646, 0.5617, 0.8839], ["Hf", 0.3822, 0.7256, 0.8395], ["Zr", 0.4576, 0.456, 0.6617], ["Zr", 0.4321, 0.6464, 0.1104], ["Zr", 0.5834, 0.3955, 0.1844], ["N", 0.9889, 0.7301, 0.2076], ["O", 0.5025, 0.0378, 0.0218], ["Hf", 0.5977, 0.8843, 0.0757], ["Zr", 0.327, 0.9946, 0.7133], ["O", 0.9388, 0.7846, 0.9587], ["Hf", 0.2117, 0.4342, 0.9121], ["O", 0.2865, 0.4193, 0.7459], ["Hf", 0.1963, 0.4747, 0.5879], ["O", 0.8858, 0.9392, 0.4624], ["N", 0.2084, 0.574, 0.4189], ["O", 0.5633, 0.5055, 0.0397], ["Hf", 0.1514, 0.1596, 0.9772], ["O", 0.0298, 0.7599, 0.5205], ["O", 0.4953, 0.2482, 0.1175], ["Hf", 0.213, 0.8771, 0.1922], ["N", 0.7947, 0.447, 0.8166], ["O", 0.0037, 0.0132, 0.6469], ["O", 0.5222, 0.6145, 0.7634], ["O", 0.1322, 0.8381, 0.0295], ["O", 0.9, 0.5483, 0.0968], ["O", 0.2406, 0.8322, 0.8074], ["Zr", 0.4086, 0.0899, 0.1822], ["O", 0.6756, 0.8067, 0.4744], ["O", 0.2571, 0.687, 0.1669], ["O", 0.5453, 0.5735, 0.5339], ["Zr", 0.8477, 0.7753, 0.557], ["Zr", 0.2776, 0.7435, 0.5082], ["Hf", 0.7194, 0.2961, 0.7342], ["N", 0.5757, 0.7282, 0.2145], ["N", 0.1836, 0.0675, 0.8131], ["O", 0.746, 0.2846, 0.1369], ["Zr", 0.5018, 0.2248, 0.9327], ["O", 0.4492, 0.1113, 0.804], ["O", 0.3268, 0.5796, 0.9418], ["Zr", 0.0731, 0.9006, 0.8442]]}, "structure_after_r2scan": {"lattice_angstrom": [[10.986, -0.002, -0.081], [-0.002, 11.086, 0.004], [-0.081, 0.004, 11.192]], "sites_fractional": [["O", 0.1503, 0.4951, 0.0979], ["Hf", 0.0355, 0.6346, 0.0518], ["Hf", 0.2648, 0.2254, 0.4539], ["Hf", 0.8022, 0.8011, 0.8349], ["O", 0.2217, 0.9105, 0.5792], ["O", 0.8387, 0.6717, 0.3995], ["O", 0.422, 0.4785, 0.2355], ["Hf", 0.949, 0.3544, 0.494], ["Hf", 0.9287, 0.5646, 0.7451], ["Zr", 0.0578, 0.1923, 0.7039], ["O", 0.3893, 0.9139, 0.2391], ["N", 0.9976, 0.2585, 0.0924], ["Hf", 0.8155, 0.0614, 0.5819], ["Zr", 0.0304, 0.6518, 0.3758], ["O", 0.4118, 0.1608, 0.3536], ["O", 0.3525, 0.379, 0.5181], ["O", 0.7727, 0.8299, 0.1409], ["O", 0.7124, 0.6859, 0.9323], ["Zr", 0.6147, 0.0092, 0.7896], ["O", 0.371, 0.1233, 0.5767], ["Zr", 0.2414, 0.48, 0.263], ["Hf", 0.646, 0.5319, 0.8857], ["O", 0.0829, 0.2956, 0.8545], ["O", 0.7067, 0.9293, 0.9305], ["N", 0.6894, 0.1851, 0.8883], ["Zr", 0.0532, 0.1476, 0.2401], ["O", 0.8027, 0.4471, 0.5381], ["Zr", 0.7839, 0.6612, 0.2214], ["O", 0.0528, 0.9577, 0.2485], ["Hf", 0.7435, 0.1466, 0.2804], ["N", 0.4399, 0.7989, 0.4776], ["O", 0.176, 0.8126, 0.3643], ["Zr", 0.5397, 0.1888, 0.5035], ["N", 0.5881, 0.3428, 0.5936], ["O", 0.6462, 0.1269, 0.6535], ["N", 0.9805, 0.0282, 0.9564], ["N", 0.0172, 0.5167, 0.6004], ["Hf", 0.8915, 0.3861, 0.1991], ["O", 0.1419, 0.0993, 0.4048], ["O", 0.7666, 0.6773, 0.6854], ["N", 0.1214, 0.2938, 0.5646], ["Zr", 0.6563, 0.4598, 0.4505], ["Zr", 0.5617, 0.7475, 0.6092], ["O", 0.1985, 0.306, 0.2977], ["O", 0.3155, 0.6246, 0.6438], ["N", 0.223, 0.0772, 0.1302], ["Hf", 0.9372, 0.9, 0.1132], ["O", 0.9676, 0.7693, 0.7478], ["O", 0.9914, 0.4684, 0.3331], ["Hf", 0.855, 0.1573, 0.0119], ["O", 0.5366, 0.3775, 0.8239], ["N", 0.761, 0.9206, 0.6897], ["Zr", 0.0714, 0.9451, 0.4668], ["N", 0.9025, 0.24, 0.3424], ["O", 0.6866, 0.0874, 0.4438], ["N", 0.4695, 0.7807, 0.9971], ["O", 0.297, 0.2842, 0.9652], ["N", 0.8782, 0.2346, 0.6439], ["N", 0.4846, 0.8693, 0.735], ["Hf", 0.5499, 0.8574, 0.3441], ["N", 0.7239, 0.486, 0.2712], ["N", 0.8527, 0.0605, 0.1641], ["O", 0.6089, 0.2939, 0.356], ["O", 0.6049, 0.0036, 0.2366], ["O", 0.0593, 0.5572, 0.8782], ["Hf", 0.3915, 0.7263, 0.8452], ["Zr", 0.4578, 0.4572, 0.6652], ["Zr", 0.4432, 0.6446, 0.116], ["Zr", 0.5817, 0.3894, 0.1898], ["N", 0.9854, 0.7204, 0.2092], ["O", 0.4998, 0.0393, 0.025], ["Hf", 0.6007, 0.8897, 0.0752], ["Zr", 0.3256, 0.994, 0.7136], ["O", 0.9358, 0.7807, 0.9634], ["Hf", 0.2134, 0.438, 0.9111], ["O", 0.2837, 0.424, 0.7466], ["Hf", 0.1959, 0.4766, 0.5868], ["O", 0.8826, 0.9429, 0.4556], ["N", 0.206, 0.5733, 0.42], ["O", 0.5733, 0.5046, 0.0483], ["Hf", 0.1519, 0.1607, 0.9725], ["O", 0.0274, 0.7654, 0.5189], ["O", 0.4918, 0.2477, 0.115], ["Hf", 0.2179, 0.864, 0.1959], ["N", 0.7925, 0.4513, 0.8107], ["O", 0.0062, 0.0302, 0.6233], ["O", 0.5266, 0.6136, 0.7659], ["O", 0.1359, 0.8242, 0.0348], ["O", 0.882, 0.5412, 0.0939], ["O", 0.2491, 0.8321, 0.8109], ["Zr", 0.4045, 0.093, 0.1826], ["O", 0.672, 0.8134, 0.4777], ["O", 0.2805, 0.6838, 0.1876], ["O", 0.5458, 0.5727, 0.5382], ["Zr", 0.8459, 0.7829, 0.5529], ["Zr", 0.2751, 0.7447, 0.5101], ["Hf", 0.7197, 0.298, 0.7331], ["N", 0.5815, 0.7306, 0.2211], ["N", 0.1785, 0.0621, 0.8136], ["O", 0.7419, 0.2772, 0.1411], ["Zr", 0.5044, 0.2208, 0.9331], ["O", 0.4494, 0.1084, 0.8043], ["O", 0.3339, 0.5785, 0.9432], ["Zr", 0.0824, 0.8885, 0.8622]]}, "run_times": ["r²SCAN and HSE06 on the channel's crystal in our DFT code (4 atoms): 11 s on 16 vCPUs (Intel Xeon).", "melt, quench and vibrations of the glass with PET-MAD, 6 runs (104 atoms): 1,840 to 3,046 s each on 4 vCPUs (AMD EPYC).", "r²SCAN relaxation of the glass in our DFT code, 6 runs (104 atoms): 248 to 1,018 s each on 16 vCPUs (Intel Xeon).", "levels of the glass in our DFT code, once with HSE06 and twice with dielectric-dependent PBE0, 6 runs (104 atoms): 419 to 1,537 s each on 16 vCPUs (Intel Xeon).", "melt and quench of the insulator on the channel with PET-MAD, 10 runs (285 atoms): 787 to 1,950 s each on 16 vCPUs (AMD EPYC).", "r²SCAN relaxation of the stack in our DFT code, 10 runs (375 atoms): 430 to 2,099 s each on 16 vCPUs (Intel Xeon)."]}